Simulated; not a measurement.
{"formula": "CrRe2O8", "space_group": "C2/m", "property": "magnetic ordering temperature, exchange couplings and magnons", "method": {"name": "r²SCAN linear response, with a classical Monte Carlo", "program": "The DFT code and UppASD 6.0.2", "known_error": "On insulators it came within a fifth of the measured ordering temperature for 10 of 16 in our first test, but within a quarter for only 3 of 11 in a second, where it gave 0.5 to 5 times the measured one."}, "notes": ["These values belong to the calculated collinear order, which may well not be the real one, and another order would have others.", "The spins are turned slightly, with all the electrons free to relax, and the energy is mapped on E = −Σ J e·e over pairs of unit vectors, so a positive J favours parallel spins.", "The response is on a k-mesh of 108 points, with 232 empty bands and a smearing of 0.05 eV.", "The response leaves out the U with which the crystal was relaxed.", "The model leaves out anisotropy, which can hold a collinear order against a small gain.", "The Curie–Weiss temperature is much rougher than an ordering temperature, and can have the wrong sign where couplings compete.", "A coupling's neighbours are the number of such pairs that an atom of its first site has, on average.", "With the same couplings, quantum spins S would have mean-field and Curie–Weiss temperatures (S + 1)/S times as large as these classical ones.", "For Cr, Mn, Fe and Ni, r²SCAN's couplings are about 1.1 to 1.7 times too strong (judging by Alaei et al., arXiv:2504.15764). Classical spins order too low, which partly hides that in the temperature.", "The values leave out spin–orbit coupling.", "The remaining notes are on the crystal's structure and ground state.", "In our tests on oxides, the gap in r²SCAN with a U missed measured ones by 0.5 eV on average, and was about as often too wide as too narrow.", "r²SCAN+U+rVV10 can choose the wrong magnetic order, or give one to a crystal that really has none.", "With a U, an order of the d orbitals can distort a crystal far more than it really does."], "caution": "Some of these results are doubtful; see the notes after them.", "structure": {"cell": {"a": 9.564, "b": 5.822, "c": 5.292, "beta": 92.17}, "sites": [["Cr", "2a", 0, 0, 0], ["Re", "4i", 0.3411, 0, 0.3117], ["O", "4i", 0.1598, 0, 0.2956], ["O", "4i", 0.3842, 0, 0.6313], ["O", "8j", 0.1091, 0.2435, 0.8316]], "relaxed_in": "r²SCAN+U+rVV10 (U = 1 eV on Cr)", "starting_structure": "a calculated one, made by putting other elements into a structure from the Materials Project or the Crystallography Open Database and relaxing it with the learned potential PET-OMat"}, "values": {"neel_temperature_K": null, "mean_field_temperature_K": null, "curie_weiss_temperature_K": -192, "model_keeps_the_order": false, "magnon_bandwidth_meV": null, "mean_spins_with_what_they_induce_μB": {"Cr": 3.83}, "chief_couplings": [{"pair": "Cr–Cr", "distance_Å": 5.29, "neighbours": 2, "spins": "opposed", "J_meV": -0.01}, {"pair": "Cr–Cr", "distance_Å": 5.6, "neighbours": 4, "spins": "opposed", "J_meV": -10.1}, {"pair": "Cr–Cr", "distance_Å": 5.82, "neighbours": 2, "spins": "parallel", "J_meV": -3.8}, {"pair": "Cr–Cr", "distance_Å": 7.58, "neighbours": 4, "spins": "parallel", "J_meV": -0.3}, {"pair": "Cr–Cr", "distance_Å": 10.75, "neighbours": 2, "spins": "opposed", "J_meV": -0.9}]}, "ground_state": {"method": "r²SCAN+U+rVV10", "program": "dft", "energy_above_hull_meV_per_atom": 70, "magnetic_order": "antiferromagnetic"}, "notes_on_the_results": {"notes": ["In this calculation it is an insulator, with a gap of 0.27 eV. That is judged on a k-mesh, between whose points so narrow a gap may close.", "All of one atom's couplings add up to: Cr +32.8 meV. In such a sum each counts as positive where it favours this order. The model fades them out between 7 and 14 Å, and each sum is of the faded ones, though the chief couplings are given whole. In the model, parallel spins lie 41 meV per spin above this order, with the structure held.", "Cooled in UppASD, the model ends in another collinear order, 0.45 meV per spin below this order. That gain is 2.7% of the cooled state's energy. In that state the Cr–Cr pairs at 7.58 Å that are parallel in this order have a mean cosine of −1.00, and the Cr–Cr pairs at 10.75 Å that are opposed in this order have a mean cosine of +1.00.", "In a classical Monte Carlo (UppASD) the cooled state orders at 61 K, against 130 K in mean field. Since that state isn't the collinear order that was calculated, neither of its temperatures is given as a value. In one direction its order has next to no stiffness, since its layers or chains are hardly coupled or since couplings cancel, and a lone layer or chain of such spins never quite orders. So the Monte Carlo's figure is only an estimate: the temperature at which the order spreads across the finite sample that was simulated, or across one of its layers. Whether and where the real crystal orders would depend on its anisotropy and on quantum fluctuations, which are left out.", "The remaining notes are on the crystal's structure and ground state.", "The crystal's relaxation began in space group P-3m1 with 11 atoms in the primitive cell, and didn't keep that symmetry."]}, "run_times": {"this_property": ["r²SCAN single point (22 atoms, 60 k-points, spin-polarised, light settings): 16 s on 16 vCPUs (Intel Xeon).", "r²SCAN single point with exchange couplings (22 atoms, 108 k-points, spin-polarised): 5.8 min on 16 vCPUs (Intel Xeon).", "UppASD, classical Heisenberg Monte Carlo temperature scan with the model's ground state (2 spins and 72 couplings per cell, supercells of some thousands of spins): 24 s on 16 vCPUs (Intel Xeon).", "Together these used 1.7 vCPU-hours."]}}